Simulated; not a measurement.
{"formula": "Ca2GaAl", "space_group": "P4/mmm", "property": "orbital make-up of the electronic states", "method": {"name": "r²SCAN, with Löwdin's projections of the states", "program": "our DFT code", "known_error": "In our tests on 61 crystals, our DFT code and VASP agreed within 0.05 eV on a centre and 1 point on a share nine times in ten, but another choice of orbitals often changes a share by 10 to 60% of itself, and typically moves a centre by 0.1 eV, or by 0.3 for an early metal's d and 0.7 for a metal's p."}, "notes": ["Our DFT code projects the states on free atoms' orbitals, made orthogonal by Löwdin's method, and our own script averages over energy, so counts and shares are approximate.", "A shell's centre is the mean energy of the middle 80% of its filled states, over all its element's atoms, and its marks are the means around their 10% and 90% points. Its count includes its share of the bonds, so a formally empty shell has one too.", "Energies are from the Fermi level, and states are counted down to −17 eV. A shell may have gaps between its marks, so its centre is a mean and needn't be a level. Weight in a distant band can pull a mark far out, and the centre too.", "Densities of states are of both spins, and are converged to about 5%, except beside narrow peaks and in dips. Those at the Fermi level are averaged over about 0.1 eV, so beside a steep edge they take in its tail.", "The rest of the states lies in shells that aren't named, such as most elements' outer s, or in no orbital, as between the atoms. Most metals' empty p shells aren't projected on, so their neighbours' counts and shares take in part of that weight.", "The empty d shell of Ca is projected on for the shares, and not for the counts.", "The d shell of Ca is wide enough to take in part of the neighbours' states, so its weight at the Fermi level can be too high."], "structure": {"cell": {"a": 3.677, "c": 7.373}, "sites": [["Ca", "2g", 0, 0, 0.2426], ["Ga", "1c", 0.5, 0.5, 0], ["Al", "1d", 0.5, 0.5, 0.5]], "relaxed_in": "r²SCAN", "starting_structure": "a calculated one from the Alexandria database"}, "values": {"filled_shells": {"Ga 4s": {"electrons_per_atom": 1.6, "centre_eV": -5.88, "lower_mark_eV": -7.1, "upper_mark_eV": -3.1}, "Ga 4p": {"electrons_per_atom": 2.7, "centre_eV": -1.49, "lower_mark_eV": -4.0, "upper_mark_eV": -0.4}, "Al 3p": {"electrons_per_atom": 2.7, "centre_eV": -1.52, "lower_mark_eV": -4.1, "upper_mark_eV": -0.4}}, "states_at_the_fermi_level_per_eV_per_atom": 0.43, "mean_states_per_eV_per_atom_in_ranges_from_the_fermi_level": {"−1.5 to 0 eV": 0.62, "−0.3 to 0 eV": 0.42, "0 to 0.3 eV": 0.42, "0 to 1.5 eV": 0.45}, "shares_at_the_fermi_level_percent": {"Ca 3d": 37, "Al 3p": 28, "Ga 4p": 27, "Ga 4s": 2, "the rest": 7}, "states_at_the_fermi_level_per_eV_per_atom_of_its_element": {"Ca 3d": 0.32, "Ga 4s": 0.036, "Ga 4p": 0.47, "Al 3p": 0.48}}, "ground_state": {"method": "r²SCAN", "program": "our DFT code", "energy_above_hull_meV_per_atom": 85, "magnetic_order": "none"}, "notes_on_the_results": {"notes": ["Within 1.5 eV of the Fermi level the density of states, per eV and atom and averaged over about 0.1 eV, is highest (1.06) at −1.45 eV. It stays above half of that from −1.73 to −0.73 eV, which reaches beyond those 1.5 eV. Within 1.5 eV of the Fermi level it is lowest (0.39) at −0.10 eV.", "The remaining notes are on the crystal's structure and ground state.", "Another structure of this formula, one from Alexandria in space group Cmcm, lies 65 meV per atom below the crystal."]}, "run_times": {"this_property": ["Our DFT code, r²SCAN single point with density of states, 2 runs (4 atoms, 500 k-points, 2,916-point k-mesh for the density of states): 25 to 26 s each on 4 vCPUs (Intel Xeon).", "Of these, the runs added for the analysis of the shells (methods run: r²SCAN) used 1.7 vCPU-minutes.", "Of these, the runs added for the analysis of the Fermi level (methods run: r²SCAN) used 1.7 vCPU-minutes.", "A calculation may also rest on runs that weren't added for it."]}}